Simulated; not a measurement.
{"formula": "Rb2MgSnSe4", "space_group": "I-42m", "property": "spin–orbit splittings at the band edges", "method": {"name": "r²SCAN with spin–orbit coupling", "program": "dft", "known_error": "In our tests on 11 semiconductors with no atom heavier than tellurium, r²SCAN's split-off energies were typically 5% under the measured ones (in Carrier and Wei, arXiv:cond-mat/0403409), while its gaps are usually too narrow, and its spin splittings have had only one test against measurement (Sakano et al., arXiv:1205.3005)."}, "notes": ["The bands, and so the gap, were made self-consistent with spin–orbit coupling, with no atom moved.", "The remaining notes are on the crystal's structure and ground state.", "The gap in r²SCAN+rVV10 is typically 20 to 30% too narrow, by our tests.", "With spin–orbit coupling a gap in r²SCAN+rVV10 is usually too narrow, so it needn't be nearer the real one than the gap without."], "caution": "Some of these results are doubtful; see the notes after them.", "values": {"r²SCAN_gap_without_the_coupling_eV": 2.49, "r²SCAN_gap_with_the_coupling_eV": 2.36, "valence_top_at": "Γ", "conduction_bottom_at": "Γ", "valence_spin_splitting_meV": 0, "valence_spin_splitting_coefficient_α_eV_Å": "under 0.05", "conduction_spin_splitting_meV": 0, "conduction_spin_splitting_coefficient_α_eV_Å": "under 0.05"}, "structure": {"cell": {"a": 8.284, "c": 6.87}, "sites": [["Rb", "4c", 0, 0.5, 0], ["Mg", "2a", 0, 0, 0], ["Sn", "2b", 0, 0, 0.5], ["Se", "8i", 0.1651, 0.1651, 0.2582]], "relaxed_in": "r²SCAN+rVV10", "starting_structure": "a calculated one, made by putting other elements into a structure from the Materials Project or the Crystallography Open Database and relaxing it with the learned potential PET-OMat"}, "ground_state": {"method": "r²SCAN+rVV10", "program": "dft", "energy_above_hull_meV_per_atom": 0, "magnetic_order": "none"}, "notes_on_the_results": {"notes": ["Without the coupling, the valence edge at Γ has three levels within 359 meV. With it, the second pair of levels there lies 164 meV lower than the first, and the third 592 meV lower. The closest fit to one threefold level has a split-off energy of 389 meV. That doesn't count as a value, since levels so far apart may be unrelated, and fit by chance.", "Without the coupling, the conduction edge isn't a threefold level that lies clear of the other bands, so it gets no split-off energy.", "Spins at the valence edge: the band's two branches lie within 1 meV of each other. Near Γ they have no splitting that is linear in k, or one with a coefficient under 0.05 eV Å. The fit gives about 0.019, which is too small to be resolved here.", "Spins at the conduction edge: the band's two branches lie within 1 meV of each other. Near Γ they have no splitting that is linear in k, or one with a coefficient under 0.05 eV Å. The fit gives about 0.008, which is too small to be resolved here."]}, "run_times": {"this_property": ["r²SCAN single point, 2 runs (8 atoms): 5 s (45 k-points) and 15 s (192 k-points) on 4 vCPUs (Intel Xeon 6975P-C).", "r²SCAN single point with band energies, 2 runs (8 atoms, 45 k-points): 4 s (bands at 3 k-points) and 22 s (bands at 34 k-points) on 4 vCPUs.", "r²SCAN+SOC single point with band energies (8 atoms, 45 k-points, with a search for the band edges over many further k-points): 26 s on 16 vCPUs (AMD EPYC).", "Together these used 10 vCPU-minutes."]}}